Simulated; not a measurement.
{"formula": "YAgHfS4", "space_group": "Imma", "property": "refractive index and optical absorption", "method": {"name": "r²SCAN by independent particles, moved to HSE06's gap, without excitons, local fields, phonons or spin–orbit coupling", "program": "dft", "known_error": "In our tests on 54 crystals with direct gaps over 1.2 eV, it missed the refractive index measured below the gap by 3% on average, while Abbe numbers were about a quarter too high, and absorption near the edge was often only half the measured."}, "notes": ["The onsets share the error of HSE06's gap. In our tests on nine compounds of Cu with an early transition metal, HSE06 was usually too wide, by 0.3 eV on average, and in two such oxides of Ag it was within 0.25.", "The remaining notes are on the crystal's structure and ground state.", "r²SCAN puts Cu's and Ag's filled d levels too high, so such a compound's gap is typically 0.6 to 1.1 eV too narrow, and can close."], "caution": "Some of these results are doubtful; see the notes after them.", "values": {"refractive_index_at_long_wavelengths": 2.59, "electronic_permittivity": 6.69, "refractive_index_at_589_nm": 2.88, "refractive_index_at_589_nm_by_polarisation": {"along a": 2.88, "along b": 2.89, "along c": 2.87}, "birefringence_at_long_wavelengths": 0.043, "birefringence_at_589_nm": 0.017, "abbe_number": null, "onset_of_direct_absorption_at_1_per_μm_eV": 1.97, "onset_above_band_gap_eV": 0.31, "onset_of_direct_absorption_at_10_per_μm_eV": 3.31, "direct_absorption_at_589_nm_per_μm": 2.1, "efficiency_of_an_ideal_solar_cell_0.5_μm_thick_by_direct_absorption_percent": 19.3}, "structure": {"cell": {"a": 7.56, "b": 7.89, "c": 11.002}, "sites": [["Ag", "4e", 0, 0.25, 0.6291], ["Y", "4a", 0, 0, 0], ["Hf", "4c", 0.25, 0.25, 0.25], ["S", "8h", 0, 0.0276, 0.249], ["S", "8i", 0.2439, 0.25, 0.0198]], "relaxed_in": "r²SCAN", "starting_structure": "a calculated one from the Alexandria database"}, "ground_state": {"method": "r²SCAN", "program": "dft", "energy_above_hull_meV_per_atom": 0, "magnetic_order": "none"}, "notes_on_the_results": {"notes": ["Every transition is moved up by 0.58 eV, which makes the least direct gap 1.66 eV, as in HSE06. That is also its band gap.", "The transition across r²SCAN's least direct gap, at Γ, is forbidden or nearly so: its Kane energy 2|p|²/m is under 0.01 eV. The first transition at that point whose mean Kane energy is 1 eV or more lies 0.29 eV higher.", "Direct absorption that is under 1 per μm, but can still matter in a thick piece, begins at the least direct gap of 1.66 eV.", "Some polarisation reaches 1 per μm at 1.89 eV, and at 1.99 eV all of them do, a spread of 0.10 eV. By axis, it is first reached at 1.99 eV along a, 1.98 eV along b and 1.89 eV along c.", "Up to 9 eV, the mean ε₂, smoothed, has peaks of 12 at 3.7 eV and 7.7 at 7.4 eV.", "Light of 589 nm lies above the direct gap, so the index there is the real part of a complex one, which we haven't tested and which can change fast with the wavelength. The mean index rises by 0.1386 from 656 to 486 nm, for an Abbe number of 13.6, which doesn't count, since the crystal absorbs at or near those wavelengths.", "Sunlight (AM1.5G) offers 23.7 mA/cm² above the band gap of 1.66 eV, of which a film 500 nm thick on a mirror, with no reflection at its front, absorbs 15.5. With only the radiative loss of a perfect absorber with that gap, a film's efficiency would be 19.3%."]}, "run_times": {"this_property": ["HSE06 single point with band energies (14 atoms, 48 k-points, bands at 1 k-point): 31 s on 16 vCPUs (AMD EPYC).", "r²SCAN single point with independent-particle optics, 2 runs (14 atoms, 48 k-points): 22 s (1 k-point for the optics, 41 empty bands) and 6.2 min (81 empty bands) on 4 vCPUs (AMD EPYC).", "Together these used 35 vCPU-minutes."]}}